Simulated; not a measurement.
{"formula": "BaAg2GeF8", "space_group": "P2/m", "property": "electronic permittivity and Born charges", "method": {"name": "HSE06 perturbation theory, with the ions held, on the structure from r²SCAN", "program": "dft", "known_error": "In our tests of HSE06 on 19 crystals without moments, the electronic permittivity was typically 2% from the measured one, and at worst 35% too low."}, "notes": ["The indices and the reflectance, at normal incidence, hold well below the gap and above the vibrations, and the polarisability is by Clausius and Mossotti's relation. A single permittivity is a mean over directions, and the single index and the reflectance follow from the mean electronic permittivity. The principal indices are listed lowest first, and the birefringence is their spread.", "Tensors have x along a and y in the plane of a and b, and a Born tensor is that of the atom at its site's listed position, with a row for each direction of the field. An element's sites are numbered in the structure's order.", "The structure's stability wasn't tested in HSE06.", "The remaining notes are on the crystal's structure and ground state.", "r²SCAN puts Cu's and Ag's filled d levels too high, so such a compound's gap is typically 1 to 2 eV too narrow, and can close."], "values": {"electronic_permittivity": 2.34, "refractive_index": 1.53, "principal_refractive_indices": [1.518, 1.528, 1.543], "birefringence": 0.025, "reflectance_below_the_gap": 0.044, "electronic_polarisability_Å3_per_formula_unit": 13.6, "electronic_permittivity_tensor": [[2.32, 0, 0.01], [0, 2.38, 0], [0.01, 0, 2.32]], "born_charges_e": [{"site": "Ag", "mean": 1.31, "tensor": [[0.99, 0, -0.17], [0, 1.57, 0], [-0.21, 0, 1.38]]}, {"site": "Ba", "mean": 2.66, "tensor": [[3.05, 0, 0.02], [0, 2.66, 0], [0.04, 0, 2.28]]}, {"site": "Ge", "mean": 3.75, "tensor": [[3.62, 0, 0.13], [0, 3.89, 0], [0.31, 0, 3.75]]}, {"site": "F1", "mean": -1.25, "tensor": [[-1.33, 0, 0.07], [0, -1.23, 0], [0.09, 0, -1.2]]}, {"site": "F2", "mean": -1.06, "tensor": [[-1.06, 0, -0.44], [0, -0.98, 0], [-0.4, 0, -1.16]]}, {"site": "F3", "mean": -1.1, "tensor": [[-0.97, -0.15, 0.23], [-0.14, -1.32, 0.22], [0.17, 0.24, -1.02]]}]}, "structure": {"cell": {"a": 4.515, "b": 7.546, "c": 5.459, "beta": 98.75}, "sites": [["Ag", "2i", 0, 0.2561, 0], ["Ba", "1g", 0.5, 0, 0.5], ["Ge", "1h", 0.5, 0.5, 0.5], ["F", "2m", 0.0435, 0, 0.7584], ["F", "2n", 0.1518, 0.5, 0.2909], ["F", "4o", 0.375, 0.3253, 0.6883]], "relaxed_in": "r²SCAN", "starting_structure": "a calculated one from the Alexandria database"}, "ground_state": {"method": "r²SCAN", "program": "dft", "energy_above_hull_meV_per_atom": 87, "magnetic_order": "none"}, "run_times": {"this_property": ["HSE06 single point (12 atoms, 24 k-points): 26 s on 16 vCPUs (Intel Xeon).", "HSE06 DFPT permittivity and Born charges with their ground state (12 atoms, 24 k-points, further k-points of its own for the field's response): 33 s on 16 vCPUs (AMD EPYC).", "Together these used 16 vCPU-minutes."]}}